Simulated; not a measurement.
{"material": "amorphous SiO₂/largely crystalline HfO₂ with an oxide layer of 75% Nb and 25% Mg", "family": "dipole layers between amorphous silica and largely crystalline hafnia", "design": {"dopant": "Mg", "codopant": "Nb", "share": 75}, "added_cations_1e14_per_cm2": {"Mg": 1.81, "Nb": 5.44}, "method": "Learned potentials made this structure. NEP89 quenched the two films, and PET-MAD relaxed them, and then, with every mass set to 25 u, melted the middle of the stack at 5000 K, held it at 3200 K for 4.5 ps, cooled it to 1400 K in 9 ps and then to 100 K, and relaxed it. r²SCAN at 500 eV (PAW, Γ point, dipole correction) then relaxed it for up to 12 steps, towards 0.12 eV/Å. Atoms tagged 0 stayed where the potentials put them, and those tagged 2 moved as one body. The undoped stacks' and crystalline oxides' values were calculated beforehand in the DFT code, with the same PAW files. A threshold shift is the vacuum step of a blank, which is the same stack with a layer of HfO₂, less this stack's.", "check_against_measurements": "This method missed its check: for six elements, differences between mean shifts were 0.32 V off, where 0.25 was allowed and predicting no change gives 0.44. That supports a large change's direction, and not its size. The other quantities are unchecked. No measured shift was compared for Nb.", "limits": "There is no silicon channel, gate metal or fixed charge, and the layer was put at the interface by hand. The potentials have no explicit long-range electrostatics. PET-MAD's energies favour large dipoles more than r²SCAN's do, so it probably exaggerates differences between layers. The slab's free faces can set its gap. The melt's height is fixed by an assumed volume for each oxide, which the added thickness mostly repeats.", "note": "This is one small glass. Its step scatters from glass to glass by 0.6 to 1.2 V, depending on the layer, so only the mean of many is a prediction. A state's shares are as the DFT code divides it among the atoms, and another division would give other shares.", "zero_of_the_shifts": "The blank only adds HfO₂ to HfO₂, which should shift nothing, yet its vacuum step lies 0.26 ± 0.05 V from that of the stack with no layer, for an unknown cause. So the zero of these shifts is unsure by about that much, and those from the blank were mostly more negative than the measured ones. This layer's mean shift is negative from the blank and positive from the stack with no layer, so the calculation doesn't show which way it moves a threshold.", "threshold_shift_of_all_cells_V": {"mean": -0.23, "standard_error": 0.07, "cells": 128, "mean_from_the_stack_with_no_layer": 0.035}, "r2SCAN": {"vacuum_step_hafnia_less_silica_eV": -0.507, "slab_gap_eV": 2.3, "highest_filled_state_shares": {"Si": 0.0, "O": 0.96, "Hf": 0.04, "Nb": 0.0, "Mg": 0.0}, "lowest_empty_state_shares": {"Si": 0.01, "O": 0.32, "Hf": 0.03, "Nb": 0.64, "Mg": 0.0}, "threshold_shift_V": -1.515, "largest_force_left_eV_per_angstrom": 0.114, "dopants": {"Mg": {"effective_coordination_number": 3.88, "oxygen_bond_angstrom": 1.976, "share_of_its_oxygens_on_Si": 0.38, "share_of_its_oxygens_on_Hf": 0.75}, "Nb": {"effective_coordination_number": 4.64, "oxygen_bond_angstrom": 1.93, "share_of_its_oxygens_on_Si": 0.32, "share_of_its_oxygens_on_Hf": 0.57}}, "Si_O_Si_bridges": 40, "oxygens_on_one_Si": 16, "O_O_bonds": 0}, "structure_from_the_learned_potentials": {"cell_angstrom": [10.5, 10.5, 30.0], "elements": "Si O Si O Si O Si Si O O O Si O Si O O O Si O O O O Si O Si O O O O Si O O O O O O Si Si Si Si Si O O O O O Si O O O O O O O O O Si O O O Si Si O O O Si O Si O O Si Si O O Hf Hf O O Hf O Hf O O O O Hf Hf O Hf O Hf O O Hf O O O O O Hf O Hf O O O O Hf O O O O Hf O O Hf O O Hf Hf O O Hf O Hf Hf O Hf O O O Hf O O O Hf O O O O O O Hf Hf O Nb Nb O Nb O O O O Mg Mg O Nb O Nb O O O O Nb O O O O O O", "tags": "0101000011111101111111011001100100101110100001111000001000010100110100101212211221211221122211122111212111112212111122111222121212212212221212221111111111111111111111111", "positions_angstrom": [[3.743, 9.258, 7.556], [4.727, 3.78, 11.326], [0.996, 9.025, 6.714], [3.563, 1.46, 11.147], [5.669, 6.847, 7.722], [3.729, 0.395, 7.769], [1.188, 6.043, 6.395], [9.689, 3.949, 6.163], [7.416, 9.176, 12.694], [1.837, 8.174, 13.096], [7.523, 3.466, 12.882], [8.702, 1.143, 9.587], [1.164, 7.755, 10.555], [1.292, 3.591, 10.92], [6.398, 7.084, 9.147], [5.788, 6.879, 12.362], [0.716, 3.867, 16.186], [2.271, 6.318, 15.736], [0.139, 4.424, 10.176], [8.773, 10.27, 10.466], [1.198, 6.628, 16.921], [1.631, 4.363, 12.324], [3.985, 4.706, 6.516], [8.786, 0.924, 12.825], [0.626, 5.268, 13.215], [5.349, 4.508, 5.59], [6.988, 3.467, 7.424], [8.643, 2.364, 10.673], [1.999, 0.356, 13.17], [10.188, 5.199, 8.829], [9.614, 4.097, 7.791], [0.995, 2.064, 11.438], [8.946, 6.193, 9.113], [3.477, 3.138, 6.755], [10.476, 6.461, 12.381], [4.702, 2.614, 8.836], [3.858, 1.501, 15.448], [7.26, 7.526, 12.468], [3.971, 2.811, 10.286], [4.295, 1.884, 7.452], [7.878, 2.094, 12.08], [2.595, 9.152, 6.406], [4.532, 5.652, 7.766], [8.241, 4.316, 5.458], [0.747, 9.041, 8.325], [2.553, 3.534, 9.925], [0.626, 7.903, 12.074], [8.062, 7.504, 11.068], [10.045, 9.066, 12.397], [8.18, 1.117, 6.42], [0.695, 7.567, 6.048], [9.844, 1.242, 8.429], [0.072, 10.287, 6.226], [0.232, 5.026, 5.577], [1.737, 10.222, 10.531], [2.716, 5.594, 5.991], [6.854, 4.629, 6.272], [5.634, 1.477, 6.639], [7.288, 1.22, 8.83], [1.467, 5.847, 14.434], [9.772, 1.103, 6.778], [8.77, 9.968, 12.062], [5.046, 8.304, 7.219], [3.22, 8.6, 8.949], [7.141, 5.076, 10.705], [7.62, 6.414, 9.961], [6.85, 6.189, 6.782], [1.746, 8.911, 9.588], [0.929, 5.877, 8.006], [10.278, 2.436, 5.979], [2.109, 0.853, 11.615], [7.044, 1.832, 7.334], [1.453, 1.181, 17.64], [3.124, 3.068, 22.529], [8.771, 10.143, 20.385], [1.875, 6.56, 24.116], [5.978, 4.815, 24.539], [9.764, 6.672, 18.701], [1.782, 0.157, 19.345], [0.728, 4.811, 24.542], [1.875, 3.063, 24.116], [9.609, 1.353, 20.857], [8.373, 3.062, 22.53], [8.815, 4.069, 18.433], [2.226, 8.509, 19.019], [9.787, 8.31, 23.011], [7.125, 3.063, 24.116], [1.001, 3.972, 18.664], [5.493, 0.935, 18.901], [0.73, 8.311, 24.536], [4.537, 8.315, 23.011], [5.652, 10.064, 22.726], [1.535, 1.954, 20.235], [10.256, 5.165, 17.383], [4.352, 9.592, 13.033], [0.73, 1.313, 24.539], [8.372, 6.566, 22.529], [6.109, 5.014, 14.461], [5.604, 9.341, 18.023], [10.114, 3.019, 19.767], [3.171, 4.816, 24.488], [5.29, 5.975, 16.093], [0.401, 6.559, 22.726], [4.612, 6.632, 18.17], [3.645, 3.797, 18.658], [3.698, 10.448, 18.944], [6.923, 9.39, 16.513], [6.918, 6.016, 19.845], [0.403, 3.063, 22.725], [3.121, 10.062, 22.528], [9.294, 8.27, 20.868], [9.788, 4.811, 23.013], [9.739, 4.687, 20.852], [6.245, 4.659, 17.197], [3.234, 3.09, 20.497], [8.897, 9.529, 16.808], [8.422, 1.316, 24.487], [1.874, 10.061, 24.113], [2.416, 3.238, 17.127], [6.31, 2.924, 19.003], [6.831, 1.089, 17.248], [9.788, 1.313, 23.012], [5.979, 1.313, 24.541], [7.123, 6.564, 24.114], [5.45, 4.926, 19.146], [3.172, 8.313, 24.486], [8.714, 6.373, 20.385], [3.172, 1.315, 24.481], [6.99, 0.082, 19.858], [8.419, 4.814, 24.484], [4.537, 4.814, 23.012], [4.443, 4.698, 20.879], [8.423, 8.314, 24.488], [8.372, 10.064, 22.53], [6.006, 4.856, 12.273], [5.651, 3.063, 22.727], [3.122, 6.563, 22.529], [5.98, 8.316, 24.538], [7.922, 3.257, 15.689], [0.399, 10.062, 22.726], [4.231, 2.028, 16.931], [4.54, 1.313, 23.01], [7.126, 10.063, 24.117], [5.651, 6.565, 22.724], [10.214, 0.422, 16.833], [8.169, 4.823, 14.531], [8.934, 5.694, 15.926], [7.551, 2.835, 17.479], [6.469, 1.269, 11.874], [4.617, 8.258, 20.668], [9.97, 4.23, 13.744], [6.572, 10.3, 14.847], [0.522, 8.028, 18.207], [0.645, 2.705, 14.562], [3.22, 7.599, 15.406], [5.641, 0.269, 13.321], [4.839, 1.791, 14.177], [4.15, 8.372, 18.988], [9.255, 1.717, 18.06], [3.303, 5.101, 16.176], [1.065, 9.585, 15.706], [8.024, 6.446, 13.455], [2.423, 9.366, 14.476], [3.698, 10.383, 15.504], [2.473, 2.322, 15.21], [10.438, 9.858, 18.938], [6.405, 7.566, 15.993], [4.503, 1.649, 20.657], [10.02, 1.336, 15.348]]}, "structure_after_r2SCAN": {"cell_angstrom": [10.5, 10.5, 30.0], "elements": "Si O Si O Si O Si Si O O O Si O Si O O O Si O O O O Si O Si O O O O Si O O O O O O Si Si Si Si Si O O O O O Si O O O O O O O O O Si O O O Si Si O O O Si O Si O O Si Si O O Hf Hf O O Hf O Hf O O O O Hf Hf O Hf O Hf O O Hf O O O O O Hf O Hf O O O O Hf O O O O Hf O O Hf O O Hf Hf O O Hf O Hf Hf O Hf O O O Hf O O O Hf O O O O O O Hf Hf O Nb Nb O Nb O O O O Mg Mg O Nb O Nb O O O O Nb O O O O O O", "tags": "0101000011111101111111011001100100101110100001111000001000010100110100101212211221211221122211122111212111112212111122111222121212212212221212221111111111111111111111111", "positions_angstrom": [[3.743, 9.258, 7.556], [4.828, 3.853, 11.328], [0.996, 9.025, 6.714], [3.628, 1.555, 11.127], [5.669, 6.847, 7.722], [3.729, 0.395, 7.769], [1.188, 6.043, 6.395], [9.689, 3.949, 6.163], [7.505, 9.268, 12.718], [1.972, 8.346, 13.128], [7.702, 3.585, 12.9], [8.706, 1.18, 9.591], [1.209, 7.854, 10.606], [1.372, 3.69, 10.907], [6.398, 7.084, 9.147], [5.886, 6.932, 12.429], [1.006, 4.103, 16.234], [2.522, 6.5, 15.716], [0.173, 4.476, 10.186], [8.813, 10.333, 10.495], [1.429, 6.84, 16.87], [1.757, 4.477, 12.283], [3.985, 4.706, 6.516], [8.898, 1.031, 12.834], [0.842, 5.396, 13.246], [5.349, 4.508, 5.59], [6.988, 3.467, 7.424], [8.681, 2.428, 10.645], [2.147, 0.5, 13.155], [10.188, 5.199, 8.829], [9.614, 4.097, 7.791], [1.07, 2.161, 11.399], [8.946, 6.193, 9.113], [3.477, 3.138, 6.755], [10.628, 6.597, 12.493], [4.702, 2.614, 8.836], [4.104, 1.723, 15.506], [7.344, 7.617, 12.486], [4.036, 2.909, 10.293], [4.295, 1.884, 7.452], [7.988, 2.199, 12.097], [2.595, 9.152, 6.406], [4.532, 5.652, 7.766], [8.241, 4.316, 5.458], [0.747, 9.041, 8.325], [2.636, 3.661, 9.916], [0.745, 8.041, 12.144], [8.08, 7.592, 11.047], [10.133, 9.177, 12.436], [8.18, 1.117, 6.42], [0.695, 7.567, 6.048], [9.844, 1.242, 8.429], [0.072, 10.287, 6.226], [0.232, 5.026, 5.577], [1.797, 10.315, 10.503], [2.716, 5.594, 5.991], [6.854, 4.629, 6.272], [5.634, 1.477, 6.639], [7.288, 1.22, 8.83], [1.806, 5.929, 14.394], [9.772, 1.103, 6.778], [8.854, 10.066, 12.096], [5.046, 8.304, 7.219], [3.22, 8.6, 8.949], [7.2, 5.146, 10.767], [7.64, 6.468, 9.976], [6.85, 6.189, 6.782], [1.762, 8.974, 9.594], [0.929, 5.877, 8.006], [10.278, 2.436, 5.979], [2.181, 0.953, 11.593], [7.044, 1.832, 7.334], [1.76, 1.37, 17.647], [3.575, 3.256, 22.613], [9.179, 10.326, 20.486], [2.326, 6.747, 24.2], [6.429, 5.002, 24.624], [10.12, 6.848, 18.771], [2.12, 0.384, 19.338], [1.18, 4.998, 24.626], [2.327, 3.25, 24.2], [10.076, 1.519, 20.912], [8.824, 3.249, 22.614], [9.115, 4.244, 18.48], [2.58, 8.716, 19.062], [10.238, 8.498, 23.096], [7.576, 3.25, 24.2], [1.282, 4.199, 18.678], [5.88, 1.103, 19.009], [1.182, 8.498, 24.62], [4.989, 8.502, 23.095], [6.104, 10.251, 22.81], [1.954, 2.194, 20.216], [10.502, 5.377, 17.407], [4.514, 9.719, 13.113], [1.182, 1.5, 24.623], [8.823, 6.753, 22.613], [6.326, 5.156, 14.523], [5.972, 9.527, 18.122], [10.469, 3.225, 19.815], [3.623, 5.003, 24.572], [5.565, 6.162, 16.166], [0.852, 6.746, 22.81], [4.951, 6.838, 18.235], [3.955, 4.042, 18.75], [4.058, 10.654, 19.023], [7.232, 9.566, 16.571], [7.32, 6.219, 19.886], [0.854, 3.25, 22.81], [3.573, 10.249, 22.612], [9.729, 8.456, 20.937], [10.239, 4.998, 23.097], [10.143, 4.88, 20.915], [6.547, 4.862, 17.25], [3.666, 3.277, 20.592], [9.194, 9.702, 16.868], [8.874, 1.503, 24.571], [2.325, 10.248, 24.197], [2.722, 3.485, 17.208], [6.628, 3.123, 19.042], [7.143, 1.266, 17.299], [10.239, 1.5, 23.096], [6.431, 1.5, 24.625], [7.575, 6.751, 24.199], [5.811, 5.163, 19.216], [3.624, 8.5, 24.57], [9.107, 6.566, 20.483], [3.623, 1.502, 24.565], [7.411, 0.291, 19.933], [8.87, 5.001, 24.568], [4.989, 5.001, 23.096], [4.893, 4.869, 20.963], [8.874, 8.501, 24.572], [8.823, 10.252, 22.614], [6.102, 4.906, 12.343], [6.103, 3.25, 22.811], [3.574, 6.75, 22.613], [6.432, 8.503, 24.623], [8.154, 3.43, 15.718], [0.85, 10.249, 22.81], [4.496, 2.252, 16.984], [4.991, 1.5, 23.094], [7.577, 10.25, 24.201], [6.102, 6.752, 22.809], [10.504, 0.599, 16.883], [8.38, 4.989, 14.559], [9.152, 5.88, 15.936], [7.853, 3.019, 17.528], [6.567, 1.387, 11.942], [4.988, 8.457, 20.747], [10.191, 4.373, 13.812], [6.816, 10.452, 14.905], [0.88, 8.201, 18.279], [0.896, 2.902, 14.676], [3.449, 7.792, 15.367], [5.801, 0.407, 13.428], [5.096, 2.0, 14.233], [4.5, 8.579, 19.074], [9.563, 1.903, 18.107], [3.571, 5.331, 16.24], [1.346, 9.787, 15.732], [8.185, 6.596, 13.463], [2.669, 9.537, 14.475], [3.933, 10.61, 15.51], [2.741, 2.566, 15.261], [10.788, 10.047, 18.968], [6.676, 7.757, 16.036], [4.93, 1.833, 20.745], [10.268, 1.518, 15.402]]}, "run_times": ["melt and quench of 2 cells with the learned potential PET-MAD, 64 runs (169 atoms): 3,470 to 7,090 s each on 4 vCPUs (AMD EPYC, Intel Xeon).", "r²SCAN relaxation, 128 runs (169 atoms): 114 to 1,054 s each on 16 vCPUs (AMD EPYC, Intel Xeon).", "HSE06 single point, 4 runs (169 atoms): 475 to 845 s each on 16 vCPUs (AMD EPYC, Intel Xeon)."]}